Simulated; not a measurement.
{"formula": "PdSn5As4", "space_group": "I4/mmm", "property": "plasma frequency and Fermi velocity", "method": {"name": "r²SCAN", "program": "The DFT code and BoltzTraP2 26.3.1", "known_error": "In our tests on 28 metals, its plasma frequencies missed the measured ones by 13% in the median and were mostly too high, most of all in the magnets Fe and FeSn, at 1.7 and 2.6 times the measured."}, "notes": ["BoltzTraP2 interpolated the bands from 572 irreducible k-points. The sums over the Fermi surface are at 300 K, without spin–orbit coupling. The plasma frequency is Drude's, unscreened. All electrons are taken to have one mean free path λ, which isn't calculated. Correlations that make electrons heavier are left out."], "structure": {"cell": {"a": 4.009, "c": 28.626}, "sites": [["Pd", "2a", 0, 0, 0], ["Sn", "2b", 0, 0, 0.5], ["Sn", "4e", 0, 0, 0.0953], ["Sn", "4e", 0, 0, 0.2991], ["As", "4e", 0, 0, 0.1985], ["As", "4e", 0, 0, 0.3966]], "relaxed_in": "r²SCAN", "starting_structure": "a calculated one from the Alexandria database"}, "values": {"plasma_frequency_eV": 6.42, "rms_fermi_velocity_1e5_m_per_s": 9.62, "resistivity_times_mean_free_path_1e-16_ohm_m2": 12.3, "lowest_plasma_frequency_eV": 4.99, "highest_plasma_frequency_eV": 7.03, "resistivity_times_mean_free_path_along_best_axis_1e-16_ohm_m2": 10.5, "resistivity_times_mean_free_path_along_worst_axis_1e-16_ohm_m2": 18.5}, "ground_state": {"method": "r²SCAN", "program": "dft", "energy_above_hull_meV_per_atom": 90, "magnetic_order": "none"}, "notes_on_the_results": {"notes": ["The plasma frequency is 7.03 eV in the ab plane and 4.99 along c, with a root mean square of 6.42. On their own k-mesh, these sums have 0.39 states per eV and atom at the Fermi level.", "The resistivity times λ is 10.5 × 10⁻¹⁶ Ω m² in the ab plane and 18.5 along c, with a harmonic mean of 12.3."]}, "run_times": {"this_property": ["r²SCAN single point with band energies (10 atoms, 200 k-points, bands at 45 k-points): 22 s on 4 vCPUs (AMD EPYC).", "r²SCAN single point with band energies, 6 runs (10 atoms, 200 k-points): from 13 s (bands at 106 k-points) to 27 s (bands at 320 k-points) on 16 vCPUs (AMD EPYC), summing to 2.0 min.", "BoltzTraP2, band interpolation and Boltzmann transport, 4 runs (10 atoms, 6 bands): from 12 s (45 irreducible k-points) to 17 s (245 irreducible k-points) on 4 vCPUs (Intel Xeon), summing to 58 s.", "Together these used 37 vCPU-minutes."]}}